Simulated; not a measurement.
{"formula": "AgNiNpO6", "space_group": "P-31c", "property": "magnetic ground state among collinear orders", "method": {"name": "r²SCAN+U (U = 2.4 eV on Ni)", "program": "dft", "known_error": "On oxides and halides with a U in our tests, it told rightly whether a magnet has a net moment or is an antiferromagnet in 158 of 184, missed measured ordered moments by 0.3 μB on average, and gave an order to 10 of 11 that really have none."}, "notes": ["The moments are spins alone, and a site's is that within a sphere whose radius is about 0.4 of its atom's shortest bond.", "The values with spin–orbit coupling rest on a further run, with no atom moved and the spins started along c. All the others leave it out.", "The polarisation is averaged over about 0.1 eV.", "Moments that are too large can reverse the polarisation's sign, as they do in iron."], "caution": "Some of these results are doubtful; see the notes after them.", "structure": {"cell": {"a": 5.226, "c": 9.273}, "sites": [["Ag", "2b", 0, 0, 0], ["Ni", "2c", "1/3", "2/3", 0.25], ["Np", "2d", "2/3", "1/3", 0.25], ["O", "12i", -0.0025, 0.3484, 0.6362]], "relaxed_in": "r²SCAN+U (U = 2.4 eV on Ni)", "starting_structure": "a calculated one from the Alexandria database"}, "values": {"magnetic_order": "ferrimagnetic", "kind_of_order_is_decided_in_this_method": true, "net_moment_μB_per_formula_unit": 0.12, "magnetisation_T": 0.012, "site_moments_μB": {"Ag": -0.53, "Ni": 1.4, "Np": 0.04, "O": -0.14}, "spin_polarisation_at_fermi_level_percent": 7, "with_spin_orbit": {"sizes_of_spin_moments_μB": {"Ag": 0.48, "Ni": 1.41}, "net_spin_moment_μB_per_formula_unit": 0.28}, "without_it_on_the_same_k_points": {"sizes_of_spin_moments_μB": {"Ag": 0.53, "Ni": 1.4}, "net_spin_moment_μB_per_formula_unit": 0.13}, "list_of_orders": [{"order": "the ground state's order (spins opposed in all of the Ag–Ni pairs at 3.81 Å, none of the Ni–Ni pairs at 5.23 Å and none at 5.53 Å)", "energy_meV_per_magnetic_atom": 0}, {"order": "spins opposed in half of the Ag–Ni pairs at 3.81 Å, none of the Ni–Ni pairs at 5.23 Å and all at 5.53 Å", "energy_meV_per_magnetic_atom": 18.2}, {"order": "spins opposed in 2/3 of the Ni–Ni pairs at 5.23 Å and 2/3 at 5.53 Å (no moment on Ag)", "energy_meV_per_magnetic_atom": 19.9}]}, "ground_state": {"method": "r²SCAN+U", "program": "dft", "energy_above_hull_meV_per_atom": 136}, "notes_on_the_results": {"notes": ["By their coarse meshes of k-points, the list's energies can be several meV off.", "Spins are opposed in all of the Ag–Ni pairs at 3.81 Å and in none of the Ag–Ag pairs at 4.64 Å.", "This is the lowest state found from nine collinear starts. The list's distances and energies, per Ag or Ni atom, are from rougher runs with fewer k-points, on the structure relaxed from parallel spins. Some spins of a parallel start turned over by themselves, so there is no relaxed parallel state to compare with. The list leaves out further states, from +20 up.", "The electrons with a U may settle in several states, and this is the lowest that a search found in this cell.", "It isn't a half-metal: the minority spin has a gap of 0.55 eV, but the Fermi level lies 0.07 eV below it.", "The crystal comes out as a metal with its U, which suits insulators: a U favours moments, and an order of charges or orbitals that would open a gap can be missed.", "Spin–orbit coupling takes the ground state's density of states at the Fermi level from 0.30 to 0.37 per eV per atom."]}}